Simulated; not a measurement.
{"formula": "La2Zn4Ga3Si", "space_group": "P-4m2", "property": "Bader charges", "method": {"name": "r²SCAN, with Bader's analysis of the density", "program": "our DFT code", "known_error": "In our tests on over 100 crystals, our DFT code's and VASP's mean charges of an element differed by 0.01 e in the median, and by about 0.3 e at most, in perchlorates, where our DFT code's match a calculation with all the electrons."}, "notes": ["Sites are numbered by element in the order of the structure's list, and are given only where an element's atoms differ by 0.05 e or more.", "A Bader charge is not an oxidation state: in a salt it's usually smaller, and in an alloy it also counts how the atoms share the space.", "Our own script averages the atoms' charges, and gives any maximum of the density on a bond between two like atoms of a non-metal or metalloid to those atoms.", "Electrons between the atoms, as in an electride, count as an atom's unless the density has a maximum there."], "values": {"mean_charges_e": {"La": 1.47, "Zn": -0.23, "Ga": -0.47, "Si": -0.62}, "charges_of_unlike_sites_e": {"Zn1": -0.19, "Zn2": -0.2, "Zn3": -0.26, "Ga1": -0.28, "Ga2": -0.57}, "mean_basin_volumes_Å3": {"La": 22.7, "Zn": 16.8, "Ga": 19.7, "Si": 20.9}}, "structure": {"cell": {"a": 4.313, "c": 10.373}, "sites": [["La", "2g", 0, 0.5, 0.2523], ["Zn", "1a", 0, 0, 0], ["Zn", "1b", 0.5, 0.5, 0], ["Zn", "2g", 0, 0.5, 0.6291], ["Ga", "1c", 0.5, 0.5, 0.5], ["Ga", "2g", 0, 0.5, 0.8672], ["Si", "1d", 0, 0, 0.5]], "relaxed_in": "r²SCAN", "starting_structure": "a calculated one from the Alexandria database"}, "ground_state": {"method": "r²SCAN", "program": "our DFT code", "energy_above_hull_meV_per_atom": 32, "magnetic_order": "none"}, "run_times": {"this_property": ["Our DFT code, r²SCAN single point with Bader charges (10 atoms, 432 k-points): 35 s on 4 vCPUs (AMD EPYC)."]}}